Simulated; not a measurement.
{"formula": "ScMo3B4", "space_group": "Amm2", "property": "optical response and colour of a metal", "method": {"name": "r²SCAN", "program": "dft", "known_error": "In our tests on 21 metals, its reflectance near 633 nm missed the measured one by 4 percentage points in the median, but by 19 to 28 in copper, TiN and AuAl₂, and in an earlier test by 38 in VN."}, "notes": ["The spectrum is that of independent particles, without local fields or spin–orbit coupling. The free electrons' damping isn't calculated, but taken as 0.1 eV. The transitions between bands are smeared by 0.1 eV, and their lifetimes, which would smooth peaks and dips, are left out.", "A reflectance is a flat surface's at normal incidence, and the colour is that of its mirror reflection in daylight. They and ε are means over polarisations. The film is free-standing and has that mean ε, and the sunlight is AM1.5G. The sphere is far smaller than the wavelength, and a value for a range is a mean over photon energy.", "The lowest plasmon is taken as the first energy at which ε₁ rises through zero with an ε₂ under 2, or under 5 if that zero is sharp. The strongest peak of energy loss can lie far higher. Over 8 eV ε₁ often grazes zero, so the plasmon can be many eV wide, and another zero could have counted. Its energy hasn't been tested against measurement."], "values": {"unscreened_plasma_energy_of_free_electrons_eV": 3.94, "least_unscreened_plasma_energy_over_polarisations_eV": 3.72, "polarisation_of_plasmon_and_onset": "along b", "lowest_plasmon_eV": 22.61, "interband_onset_eV": null, "reflectance_percent": {"450 nm": 49, "550 nm": 52, "633 nm": 59, "650 nm": 59}, "permittivity_at_633_nm": {"ε1": -0.87, "ε2": 26}, "interband_ε2": {"0.5 eV": 54, "0.75 eV": 43, "1 eV": 52, "1.25 eV": 42, "1.5 eV": 30, "2 eV": 25, "3 eV": 16, "5 eV": 13}, "plasmonic_quality_−ε1/ε2_at_633_nm": 0.03, "colour_CIELAB": {"L*": 78, "a*": 3, "b*": 4, "C*": 5}, "sunlight_absorbed_by_an_opaque_piece_percent": 41, "daylight_through_a_10_nm_film_percent": 22, "width_of_hyperbolic_range_eV": 0.0, "absorption_of_a_small_sphere_in_water_um2_per_um3": {"400 to 700 nm": 13, "700 to 1350 nm": 4.0}, "mean_interband_ε2_from_800_to_2500_nm": 44}, "structure": {"cell": {"a": 6.227, "b": 3.2, "c": 8.59}, "sites": [["Sc", "2a", 0, 0, 0], ["Mo", "2b", 0.5, 0, 0.0087], ["Mo", "4c", 0.2557, 0, 0.2964], ["B", "2a", 0, 0, 0.7098], ["B", "2b", 0.5, 0, 0.7147], ["B", "4c", 0.2525, 0, 0.5972]], "relaxed_in": "r²SCAN", "starting_structure": "a calculated one, made by putting other elements into a structure from the Materials Project or the Crystallography Open Database and relaxing it with the learned potential PET-OMat"}, "ground_state": {"method": "r²SCAN", "program": "dft", "energy_above_hull_meV_per_atom": 50, "magnetic_order": "none"}, "notes_on_the_results": {"notes": ["The free electrons' plasma energy is 3.94 eV (3.7 along a, 4.3 along b and 3.8 along c). The plasmon is given for light polarised along b, where the crystal conducts best. That polarisation's ε₁ first rises through zero at 0.70 eV, but with an ε₂ of 47 that is too damped to count as a plasmon. The lowest zero that is sharp, or has little loss, is the plasmon at 22.61 eV.", "Up to 8 eV, the mean ε₂ of the transitions between bands has a local peak of 53 at 1.0 eV. For light polarised along b, the ε₂ of the transitions between bands is already over 1 at 0.3 eV, the lowest energy that is looked at, so no onset is given. A clear window, in which it stays under 1 just above the plasmon, is looked for only where the plasmon lies under 5 eV.", "At 633 nm, by axis, ε is −3.3 + 21i along a, −2.8 + 23i along b and 3.5 + 33i along c. Depending on the polarisation, it reflects 57% along a, 58% along b and 60% along c, a contrast of 3 points.", "The absorption of a small sphere of it in water has no strong, clear peak between 0.5 and 5 eV, but rises to 42 μm² per μm³ by 5 eV. The sphere's plasmon needs ε₁ near −3.5 and a small ε₂.", "From 4.08 eV to 4.80 eV, ε₁ is negative for one polarisation and positive for another, and that is the widest of several such stretches. But to count as hyperbolic it has to be larger in size than ε₂ in both, and no such range is 0.05 eV wide. Within that stretch it comes nearest at 4.52 eV, where ε is 0.32 + 17i along a, −1.1 + 13i along b and 2.4 + 15i along c."]}, "run_times": {"this_property": ["r²SCAN single point with independent-particle optics (8 atoms, 750 k-points, 83 bands, k·p interpolation between the k-points): 74 s on 4 vCPUs (AMD EPYC)."]}}